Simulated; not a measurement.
{"subject": "A step of wet etching: the W–O bond of WO₂(OH)–OWO₂OH, attacked in water by H₃PO₄, with no further water molecules", "context": "The cluster is a free molecule that stands for one site of WO₃, as on the metal in an oxidising bath, with no lattice to hold it. A metal starts with at most four neighbours here, fewer than it has in many solids, and so may react far more easily than its film. Its levels include its uptake of water, which is taken to be fast, so they aren't like for like with a nonmetal's. It can take up only the case's own few waters, which it shares with any second metal, so it may still have too few. The etchant is met in hot phosphoric acid. Clusters and etchants are crossed systematically, so this needn't be a workable etch, and one step's rate isn't a film's etch rate.", "cluster_smiles": "[O]=[W](=[O])([OH])[O:2][W:1](=[O])(=[O])[OH]", "etchant_smiles": "[OH:3]P(O)(O)=O", "numbered_atoms": "1 is the centre, 2 leaves it, and 3 or an atom like it attacks. Protons on N, O, S and halogens are free to move, so the names are of the starting forms.", "total_charge": 0, "method": {"search": "A learned potential (OrbMol-v2), with a correction for the solvent that we fitted to DFT, searched at random for the complexes, intermediates and saddles, with protons passing directly or by way of the other molecules. It kept only paths on which the named etchant breaks the named bond, though a water may bind the centre too, and which leave the cluster's other bonds whole. So an attack by another of the molecules, on another bond or on a capping group may be faster. It also left out structures with a further bridge to a metal, which can be much lower. Most of that search ran on a quicker network that we taught to copy the potential, which then refined the lowest. A second search tried more of the waters on each metal, and other ways of sharing them and their protons, at the minima and saddles of the likelier paths, and a third did so again at those that then seemed to decide the barrier. DFT converged those that seemed clearly lower, and ωB97M-V chose among them. B3LYP-D4 binds each of a metal's ligands about 10 kJ/mol more weakly than ωB97M-V. That, and its liking for H₃O⁺, were then allowed for in choosing those forms, the paths and the side wells. All structures are closed shells, so no path by way of radicals, or of the solid's own electrons and holes, was searched.", "structures_and_vibrations": "B3LYP-D4 in PySCF, in a C-PCM continuum of water with SMD's radii (but at least 2 Å for metals), then converged the lowest candidates, followed each saddle downhill to both its ends by relaxations in short steps, and gave the vibrations, by differences of its forces. Its basis is def2-SVP on H to F, and def2-TZVP on heavier atoms without the main groups' f functions, with diffuse functions on N, chalcogens and halogens. Every structure, vibration and energy here is from DFT or beyond. ", "energies": "Final energies are single points by PySCF, in the def2-TZVPD basis with density fitting, in SMD's continuum of water at 25 °C, with SMD18's radii for Br and I and at least 2 Å for each metal. Elements past Kr have def2's scalar-relativistic core potentials, and there is no other relativity, no spin–orbit coupling and no counterpoise correction. The second continuum is C-PCM, with 1.2 times the van der Waals radii (1.32 Å for H, and at least 2.4 Å for metals) and no surface tensions. The values in a vacuum are on the same structures. There most ions with two or more negative charges don't bind their last electrons, which only the basis holds in. CCSD(T) is a composite estimate of its basis limit in a vacuum, with ωB97M-V's solvation energy added: Hartree–Fock in quadruple zeta, MP2's correlation extrapolated from triple and quadruple zeta (both by PySCF), and Psi4's DLPNO-CCSD(T) less its local MP2 in triple zeta, with its normal cut-offs, but for a tight one on pairs and looser ones on triples. The bases are jun-cc-pV(n+d)Z for H, B to F and Al to Cl, cc-pwCVnZ for the d block, and aug-cc-pwCVnZ less its highest diffuse shell for the heavier p block, with core potentials from Cu on. The d block's outer cores and the heavier p block's d shells are correlated, and other cores are frozen. On 14 small reactions of ours, the local approximation was 0.014 eV (0.6% of their mean size) from canonical CCSD(T) on average, and at most 0.04 eV (3%), and bound every complex a little too weakly.", "charges_and_bond_orders": "Charges, Wiberg's bond orders (both in intrinsic atomic orbitals) and frontier levels are ωB97M-V's in SMD. Atoms are numbered by their lines in that point's own structure, and angles are in degrees.", "free_energies": "A free energy adds to each method's energy the zero-point and thermal terms of a rigid rotor and harmonic oscillator, with Grimme's free-rotor entropy for soft modes, at 1 mol/L. Each state is the lowest arrangement that was found for it, with no symmetry number or entropy of conformers, so values are for one bond. Changes of conformer and of hydrogen bonds, the moves of protons away from an intermediate's centre or within the reactants' and products' complexes, and a metal's uptake of water are all taken to be fast.", "barriers_and_rates": "The barrier is the largest rise in free energy along the path, from the separate reactants, their complex, or any intermediate that is reached before that rise's top. B3LYP-D4, with estimated thermal terms, judges which minima off the path are so reached. But where such a minimum seemed deep enough to raise the barrier, and its way in lay within about 30 kJ/mol of that top, ωB97M-V at 25 °C settles it for all methods. Every method's barrier is along the path that is lowest by ωB97M-V, which needn't be its own lowest. Rates are Eyring's, with no tunnelling or recrossing. The continuum is that of pure water at 25 °C at every temperature, which is a rough stand-in for a hot or concentrated bath, and its own entropy is counted in the energy. Bringing molecules together costs a gas's entropy here, so a barrier from the separate reactants probably grows too fast with temperature, by roughly 15 kJ/mol in 100 K, and these rates give no reliable activation energy."}, "known_errors": "These calculations missed their check against measurements, in every method. On 31 measured rates of molecules in water, ωB97M-V's barriers are 13 kJ/mol (17%) off on average, which is over a hundredfold in rate. It orders 49 of 53 clearly different pairs of molecules' rates rightly, but its differences are about as far off as the measured ones are large. Against 19 etch rates of Si, Ge and their compounds, each taken as one site's barrier, it's 27 kJ/mol (30%) off, and orders only 16 of 21 clear pairs rightly, so it doesn't predict selectivities. Its 22 activation energies are 30 kJ/mol (51%) too low on average. No molecule tested an oxidation, fluoride's attack on Si, or any bond of Si or Ge but Si–O, and nothing tested HfO₂, ZrO₂, a low-k film or any III–V compound but AlN. For metals, ωB97M-V's barriers are 15 kJ/mol (29%) too low on average for eight exchanges on dissolved Al and Ga. Against nine etch rates of metals' oxides they are 44 (54%) too low, and order only 8 of 14 clear pairs rightly. In our own tests, three new searches in place of the one, with an earlier and less thorough way of following them up, moved 102 barriers by 4 kJ/mol (6%) on average, 13 of them by over 10, and by at most 26. Converging and vibrating the structures again in a triple-zeta basis on every atom moved 21 smaller cases' barriers by 1.2 kJ/mol (1.4%) on average, and by at most 4. The forces leave out the grid's response. Adding it, on a finer grid, moved 34 structures' free energies by 0.3 kJ/mol on average (0.4% of a typical barrier), and by at most 3.", "separate_reactants": {"about": "The zero of every level is the cluster alone at 1 mol/L, and the etchant together with its waters at 1 mol/L, each in the continuum. Its metal has taken up no more water there, so the other levels include any that it then binds.", "cluster": {"centre": "W6", "centre's_charge": 2.16, "centre's_neighbours": [{"atoms": "W6–O5", "group": "O(W), which leaves", "length_ang": 1.892, "bond_order": 0.8, "charge": -0.81, "hydrogen_bonds_accepted": 0}, {"atoms": "W6–O7", "group": "OH", "length_ang": 1.877, "bond_order": 0.91, "charge": -0.78, "hydrogen_bonds_accepted": 0, "angle_from_the_leaving_atom": 113}, {"atoms": "W6–O8", "group": "O", "length_ang": 1.726, "bond_order": 1.68, "charge": -0.71, "hydrogen_bonds_accepted": 0, "angle_from_the_leaving_atom": 110}, {"atoms": "W6–O9", "group": "O", "length_ang": 1.725, "bond_order": 1.69, "charge": -0.71, "hydrogen_bonds_accepted": 0, "angle_from_the_leaving_atom": 109}], "highest_filled_eV": -11.31, "lowest_empty_eV": 0.129, "imaginary_modes_counted_as_real_per_cm": ["20i"]}, "etchant_with_its_waters": {"molecules": "H₃PO₄", "highest_filled_eV": -11.412}}, "mechanism": "binding first: the metal takes a new group, beside its waters or in place of one, and the bond breaks afterwards", "lowest_path_found": [{"point": "the reactants' complex", "molecules": "W₂H₂O₇ + H₃PO₄", "free_energy_at_25_C_kJ_per_mol": {"ωB97M-V": -3.6, "PBE0-D3(BJ)": -17.0, "r²SCAN-D4": -14.6, "LC-ωPBE-D3(BJ)": -9.0, "ωB97M-V in C-PCM": -0.6}, "energy_without_thermal_terms_by_ωB97M-V_kJ_per_mol": -58.7, "centre": "W6", "centre's_charge": 2.16, "centre's_neighbours": [{"atoms": "W6–O5", "group": "O(W), which leaves", "length_ang": 1.902, "bond_order": 0.77, "charge": -0.8, "hydrogen_bonds_accepted": 0}, {"atoms": "W6–O7", "group": "O", "length_ang": 1.741, "bond_order": 1.57, "charge": -0.72, "hydrogen_bonds_accepted": 1, "angle_from_the_leaving_atom": 109}, {"atoms": "W6–O8", "group": "O", "length_ang": 1.727, "bond_order": 1.69, "charge": -0.7, "hydrogen_bonds_accepted": 0, "angle_from_the_leaving_atom": 110}, {"atoms": "W6–O9", "group": "OH", "length_ang": 1.844, "bond_order": 1.03, "charge": -0.76, "hydrogen_bonds_accepted": 0, "angle_from_the_leaving_atom": 112}], "imaginary_modes_counted_as_real_per_cm": ["16i"]}, {"point": "saddle 1", "what": "Between the two ends of its descents, W6–O14 forms.", "unstable_mode_per_cm": "69i", "that_mode_mostly_changes": ["W6–O14"], "free_energy_at_25_C_kJ_per_mol": {"ωB97M-V": 2.5, "PBE0-D3(BJ)": -4.7, "r²SCAN-D4": -5.6, "LC-ωPBE-D3(BJ)": -0.3, "ωB97M-V in C-PCM": -5.9}, "energy_without_thermal_terms_by_ωB97M-V_kJ_per_mol": -56.3, "centre": "W6", "centre's_charge": 2.15, "centre's_neighbours": [{"atoms": "W6–O5", "group": "O(W), which leaves", "length_ang": 1.892, "bond_order": 0.79, "charge": -0.8, "hydrogen_bonds_accepted": 0}, {"atoms": "W6–O7", "group": "O", "length_ang": 1.719, "bond_order": 1.74, "charge": -0.67, "hydrogen_bonds_accepted": 0, "angle_from_the_leaving_atom": 108}, {"atoms": "W6–O8", "group": "O", "length_ang": 1.742, "bond_order": 1.56, "charge": -0.72, "hydrogen_bonds_accepted": 1, "angle_from_the_leaving_atom": 110}, {"atoms": "W6–O9", "group": "OH", "length_ang": 1.872, "bond_order": 0.94, "charge": -0.77, "hydrogen_bonds_accepted": 0, "angle_from_the_leaving_atom": 115}, {"atoms": "W6–O14", "group": "O(P)", "length_ang": 3.041, "bond_order": 0.04, "charge": -1.04, "hydrogen_bonds_accepted": 1, "angle_from_the_leaving_atom": 80}]}, {"point": "intermediate 1", "what": "an intermediate with the bond whole, and a new group other than water on the metal", "molecules": "W₂H₅PO₁₁", "free_energy_at_25_C_kJ_per_mol": {"ωB97M-V": -17.6, "PBE0-D3(BJ)": -21.5, "r²SCAN-D4": -23.3, "LC-ωPBE-D3(BJ)": -23.8, "ωB97M-V in C-PCM": -27.5}, "energy_without_thermal_terms_by_ωB97M-V_kJ_per_mol": -80.7, "centre": "W6", "centre's_charge": 2.12, "centre's_neighbours": [{"atoms": "W6–O5", "group": "O(W), which leaves", "length_ang": 1.934, "bond_order": 0.72, "charge": -0.79, "hydrogen_bonds_accepted": 0}, {"atoms": "W6–O7", "group": "O", "length_ang": 1.72, "bond_order": 1.75, "charge": -0.66, "hydrogen_bonds_accepted": 0, "angle_from_the_leaving_atom": 101}, {"atoms": "W6–O8", "group": "O", "length_ang": 1.725, "bond_order": 1.72, "charge": -0.68, "hydrogen_bonds_accepted": 0, "angle_from_the_leaving_atom": 99}, {"atoms": "W6–O9", "group": "OH₂", "length_ang": 2.154, "bond_order": 0.38, "charge": -0.69, "hydrogen_bonds_accepted": 0, "angle_from_the_leaving_atom": 161}, {"atoms": "W6–O14", "group": "O(P)", "length_ang": 2.008, "bond_order": 0.53, "charge": -0.96, "hydrogen_bonds_accepted": 0, "angle_from_the_leaving_atom": 86}]}, {"point": "saddle 2", "what": "Between the two ends of its descents, W6–O10 forms.", "unstable_mode_per_cm": "74i", "that_mode_mostly_changes": ["W6–O10"], "free_energy_at_25_C_kJ_per_mol": {"ωB97M-V": -3.4, "PBE0-D3(BJ)": -2.2, "r²SCAN-D4": -7.6, "LC-ωPBE-D3(BJ)": -7.5, "ωB97M-V in C-PCM": -18.9}, "energy_without_thermal_terms_by_ωB97M-V_kJ_per_mol": -68.0, "centre": "W6", "centre's_charge": 2.08, "centre's_neighbours": [{"atoms": "W6–O5", "group": "O(W), which leaves", "length_ang": 1.92, "bond_order": 0.74, "charge": -0.78, "hydrogen_bonds_accepted": 0}, {"atoms": "W6–O7", "group": "OH₂", "length_ang": 2.174, "bond_order": 0.34, "charge": -0.68, "hydrogen_bonds_accepted": 0, "angle_from_the_leaving_atom": 163}, {"atoms": "W6–O8", "group": "O", "length_ang": 1.73, "bond_order": 1.69, "charge": -0.69, "hydrogen_bonds_accepted": 0, "angle_from_the_leaving_atom": 100}, {"atoms": "W6–O9", "group": "O", "length_ang": 1.718, "bond_order": 1.76, "charge": -0.64, "hydrogen_bonds_accepted": 0, "angle_from_the_leaving_atom": 100}, {"atoms": "W6–O10", "group": "O(P)", "length_ang": 2.785, "bond_order": 0.08, "charge": -1.07, "hydrogen_bonds_accepted": 0, "angle_from_the_leaving_atom": 84}, {"atoms": "W6–O14", "group": "O(P)", "length_ang": 2.04, "bond_order": 0.51, "charge": -0.96, "hydrogen_bonds_accepted": 0, "angle_from_the_leaving_atom": 90}]}, {"point": "intermediate 2", "what": "an intermediate with the bond whole, and a new group other than water on the metal", "molecules": "W₂H₅PO₁₁", "free_energy_at_25_C_kJ_per_mol": {"ωB97M-V": -16.0, "PBE0-D3(BJ)": -10.5, "r²SCAN-D4": -19.0, "LC-ωPBE-D3(BJ)": -17.2, "ωB97M-V in C-PCM": -35.7}, "energy_without_thermal_terms_by_ωB97M-V_kJ_per_mol": -79.9, "centre": "W6", "centre's_charge": 2.05, "centre's_neighbours": [{"atoms": "W6–O5", "group": "O(W), which leaves", "length_ang": 1.923, "bond_order": 0.73, "charge": -0.77, "hydrogen_bonds_accepted": 0}, {"atoms": "W6–O7", "group": "OH₂", "length_ang": 2.181, "bond_order": 0.34, "charge": -0.67, "hydrogen_bonds_accepted": 0, "angle_from_the_leaving_atom": 167}, {"atoms": "W6–O8", "group": "O", "length_ang": 1.728, "bond_order": 1.71, "charge": -0.67, "hydrogen_bonds_accepted": 0, "angle_from_the_leaving_atom": 100}, {"atoms": "W6–O9", "group": "O", "length_ang": 1.728, "bond_order": 1.72, "charge": -0.66, "hydrogen_bonds_accepted": 0, "angle_from_the_leaving_atom": 100}, {"atoms": "W6–O10", "group": "O(P)", "length_ang": 2.222, "bond_order": 0.32, "charge": -1.02, "hydrogen_bonds_accepted": 0, "angle_from_the_leaving_atom": 89}, {"atoms": "W6–O14", "group": "O(P)", "length_ang": 2.221, "bond_order": 0.32, "charge": -1.02, "hydrogen_bonds_accepted": 0, "angle_from_the_leaving_atom": 88}]}, {"point": "saddle 3", "what": "Between the two ends of its descents, W6–O5 breaks.", "unstable_mode_per_cm": "78i", "that_mode_mostly_changes": ["O5–W6"], "free_energy_at_25_C_kJ_per_mol": {"ωB97M-V": 8.4, "PBE0-D3(BJ)": 3.4, "r²SCAN-D4": -3.6, "LC-ωPBE-D3(BJ)": 3.0, "ωB97M-V in C-PCM": -1.3}, "energy_without_thermal_terms_by_ωB97M-V_kJ_per_mol": -52.1, "note": "By ωB97M-V, with the thermal terms, it lies under a neighbouring minimum, and so is no barrier from that side.", "centre": "W6", "centre's_charge": 2.16, "centre's_neighbours": [{"atoms": "W6–O5", "group": "O(W), which leaves", "length_ang": 3.088, "bond_order": 0.04, "charge": -0.7, "hydrogen_bonds_accepted": 0}, {"atoms": "W6–O7", "group": "OH", "length_ang": 1.846, "bond_order": 1.06, "charge": -0.7, "hydrogen_bonds_accepted": 0, "angle_from_the_leaving_atom": 79}, {"atoms": "W6–O8", "group": "O", "length_ang": 1.698, "bond_order": 1.86, "charge": -0.56, "hydrogen_bonds_accepted": 0, "angle_from_the_leaving_atom": 169}, {"atoms": "W6–O9", "group": "OH", "length_ang": 1.87, "bond_order": 0.97, "charge": -0.72, "hydrogen_bonds_accepted": 0, "angle_from_the_leaving_atom": 66}, {"atoms": "W6–O10", "group": "O(P)", "length_ang": 2.046, "bond_order": 0.56, "charge": -0.94, "hydrogen_bonds_accepted": 0, "angle_from_the_leaving_atom": 85}, {"atoms": "W6–O14", "group": "O(P)", "length_ang": 2.043, "bond_order": 0.57, "charge": -0.94, "hydrogen_bonds_accepted": 0, "angle_from_the_leaving_atom": 74}]}, {"point": "the products' complex", "molecules": "WH₃PO₇ + WH₂O₄", "free_energy_at_25_C_kJ_per_mol": {"ωB97M-V": 14.2, "PBE0-D3(BJ)": 3.0, "r²SCAN-D4": 6.8, "LC-ωPBE-D3(BJ)": 7.4, "ωB97M-V in C-PCM": 27.3}, "energy_without_thermal_terms_by_ωB97M-V_kJ_per_mol": -45.9, "centre": "W6", "centre's_charge": 2.16, "centre's_neighbours": [{"atoms": "W6–O5", "group": "OH(W), which leaves", "length_ang": 3.74, "bond_order": 0, "charge": -0.77, "hydrogen_bonds_accepted": 1}, {"atoms": "W6–O7", "group": "O", "length_ang": 1.726, "bond_order": 1.69, "charge": -0.7, "hydrogen_bonds_accepted": 0}, {"atoms": "W6–O8", "group": "O", "length_ang": 1.721, "bond_order": 1.71, "charge": -0.7, "hydrogen_bonds_accepted": 0}, {"atoms": "W6–O9", "group": "OH", "length_ang": 1.861, "bond_order": 0.97, "charge": -0.76, "hydrogen_bonds_accepted": 0}, {"atoms": "W6–O12", "group": "O(P)", "length_ang": 1.918, "bond_order": 0.7, "charge": -0.9, "hydrogen_bonds_accepted": 0}]}], "barrier": {"at_25_C_kJ_per_mol": {"ωB97M-V": 31.7, "PBE0-D3(BJ)": 24.9, "r²SCAN-D4": 30.1, "LC-ωPBE-D3(BJ)": 31.2, "ωB97M-V in C-PCM": 63.0}, "range_over_the_methods_kJ_per_mol": 38.1, "that_range_as_percent_of_ωB97M-V's_barrier": 120, "by_ωB97M-V_it_runs": "from intermediate 1 to the products' complex", "its_parts_by_ωB97M-V_kJ_per_mol": {"energy_in_a_vacuum": 51.1, "the_continuum": -16.2, "zero_point_energy": -3.1, "thermal_enthalpy": -0.4, "minus_T_times_entropy": 0.4}, "the_same_rise_by_the_structures'_B3LYP-D4_kJ_per_mol": 20.6}, "rates": [{"celsius": 25, "barrier_by_ωB97M-V_kJ_per_mol": 31.7, "log10_of_the_rate_per_second_with_1_mol_per_L_of_etchant": {"ωB97M-V": 7.2, "PBE0-D3(BJ)": 8.4, "r²SCAN-D4": 7.5, "LC-ωPBE-D3(BJ)": 7.3, "ωB97M-V in C-PCM": 1.8}}, {"celsius": 80, "barrier_by_ωB97M-V_kJ_per_mol": 31.9, "log10_of_the_rate_per_second_with_1_mol_per_L_of_etchant": {"ωB97M-V": 8.2, "PBE0-D3(BJ)": 9.0, "r²SCAN-D4": 8.4, "LC-ωPBE-D3(BJ)": 8.2, "ωB97M-V in C-PCM": 3.5}}, {"celsius": 160, "barrier_by_ωB97M-V_kJ_per_mol": 39.8, "log10_of_the_rate_per_second_with_1_mol_per_L_of_etchant": {"ωB97M-V": 8.2, "PBE0-D3(BJ)": 9.2, "r²SCAN-D4": 9.0, "LC-ωPBE-D3(BJ)": 9.0, "ωB97M-V in C-PCM": 5.2}}], "another_path": {"mechanism": "binding first: the metal takes a new group, beside its waters or in place of one, and the bond breaks afterwards", "points": ["the reactants' complex", "saddle 1", "intermediate 1", {"point": "saddle 4", "what": "Between the two ends of its descents, W6–O5 breaks.", "unstable_mode_per_cm": "55i", "that_mode_mostly_changes": ["O5–W6"], "free_energy_at_25_C_kJ_per_mol": {"ωB97M-V": 16.6, "PBE0-D3(BJ)": 11.6, "r²SCAN-D4": 9.7, "LC-ωPBE-D3(BJ)": 13.2, "ωB97M-V in C-PCM": 14.6}, "energy_without_thermal_terms_by_ωB97M-V_kJ_per_mol": -42.6, "centre": "W6", "centre's_charge": 2.13, "centre's_neighbours": [{"atoms": "W6–O5", "group": "O(W), which leaves", "length_ang": 2.843, "bond_order": 0.07, "charge": -0.73, "hydrogen_bonds_accepted": 1}, {"atoms": "W6–O7", "group": "O", "length_ang": 1.721, "bond_order": 1.73, "charge": -0.67, "hydrogen_bonds_accepted": 0, "angle_from_the_leaving_atom": 177}, {"atoms": "W6–O8", "group": "O", "length_ang": 1.724, "bond_order": 1.68, "charge": -0.7, "hydrogen_bonds_accepted": 0, "angle_from_the_leaving_atom": 75}, {"atoms": "W6–O9", "group": "OH", "length_ang": 1.869, "bond_order": 0.94, "charge": -0.77, "hydrogen_bonds_accepted": 0, "angle_from_the_leaving_atom": 80}, {"atoms": "W6–O12", "group": "O(P)", "length_ang": 1.928, "bond_order": 0.68, "charge": -0.9, "hydrogen_bonds_accepted": 0, "angle_from_the_leaving_atom": 74}]}, "the products' complex"], "barrier_at_25_C_kJ_per_mol": {"ωB97M-V": 34.2, "PBE0-D3(BJ)": 33.1, "r²SCAN-D4": 33.0, "LC-ωPBE-D3(BJ)": 37.0, "ωB97M-V in C-PCM": 63.0}}, "net_reaction": {"about": "That bond's reaction with the neutral reagent, between separate molecules in the continuum with no explicit water, each at 1 mol/L but for water, which is pure. Against eight measured equilibria, ωB97M-V's net reactions are 28 kJ/mol (109%) too favourable for the four in which HF replaces a borate's OH, and 6 (47%) off on average for the rest.", "smiles": "O=P(O)(O)O + [O]=[W](=[O])([OH])[O][W](=[O])(=[O])[OH] >> O=P(O)(O)[O][W](=[O])(=[O])[OH] + [O]=[W](=[O])([OH])[OH]", "free_energy_at_25_C_kJ_per_mol": {"ωB97M-V": 14.0, "PBE0-D3(BJ)": 14.7, "r²SCAN-D4": 15.7, "LC-ωPBE-D3(BJ)": 13.2, "CCSD(T)": 20.1, "ωB97M-V in C-PCM": 14.7}, "energy_without_thermal_terms_by_ωB97M-V_kJ_per_mol": 14.9}, "other_saddles_or_held_points": {"about": "These are the structures' own B3LYP-D4 energies, with no thermal terms, above the reactants' complex. None is on the paths above.", "list": [{"between": ["intermediate 1", "an intermediate with the bond whole, and a new group other than water on the metal"], "is_a_saddle": true, "energy_kJ_per_mol": 38.5, "changing_bonds_ang": ["O–H 1.14", "O–H 1.29"]}, {"between": ["the products' complex", "an intermediate with the bond whole, and a new group other than water on the metal"], "is_a_saddle": false, "energy_kJ_per_mol": 40.5, "changing_bonds_ang": ["O–W 3.66"]}, {"between": ["an intermediate with the bond whole, and a new group other than water on the metal", "an intermediate with the bond whole, and a new group other than water on the metal"], "is_a_saddle": true, "energy_kJ_per_mol": 45.2, "changing_bonds_ang": ["W–O 2.86"]}]}, "starts_in_the_search": 10674, "doubts": ["Some of these results are doubtful; see the notes after them."], "series": ["MO₂(OH)–OMO₂OH, in which what changes is the element M", "WO₂(OH)–OWO₂OH with each etchant"], "structures_ang": {"the separate cluster": ["O -0.228 2.588 -0.839", "W -0.956 1.049 -1.123", "O -0.570 0.574 -2.736", "O -2.811 1.260 -0.918", "O -0.239 -0.227 0.076", "W 1.154 -0.671 1.278", "O 2.332 -1.953 0.576", "O 2.083 0.738 1.639", "O 0.449 -1.233 2.748", "H -3.438 0.774 -1.482", "H 2.223 -2.899 0.780"], "the reactants' complex": ["O -0.673 -0.365 -1.957", "W 0.360 -1.765 -1.950", "O 1.871 -1.311 -2.631", "O -0.469 -3.094 -2.973", "O 0.647 -2.313 -0.168", "W 0.521 -1.641 1.607", "O 1.684 -0.364 1.824", "O 0.858 -2.900 2.740", "O -1.156 -0.960 1.961", "O -0.741 3.841 0.552", "P -0.494 2.287 0.470", "O -0.528 2.104 -1.082", "O 0.981 2.104 0.982", "O -1.484 1.460 1.213", "H 0.024 -3.664 -3.590", "H -1.323 0.014 1.678", "H -0.729 4.215 1.451", "H -0.587 1.159 -1.417", "H 1.242 1.192 1.290"], "saddle 1": ["O 1.529 2.491 -0.549", "W 2.238 1.009 -0.048", "O 2.013 -0.149 -1.328", "O 4.078 1.216 0.214", "O 1.375 0.418 1.522", "W -0.150 -0.387 2.300", "O 0.190 -0.681 3.960", "O -0.449 -1.934 1.556", "O -1.698 0.664 2.269", "O -2.728 -0.339 -2.378", "P -1.474 -0.491 -1.437", "O -1.562 -1.961 -0.876", "O -0.343 -0.427 -2.520", "O -1.338 0.513 -0.350", "H 4.477 2.089 0.382", "H -1.986 0.760 1.325", "H -3.592 -0.409 -1.935", "H -1.156 -2.054 0.032", "H 0.577 -0.327 -2.140"], "intermediate 1": ["O -4.044 -1.157 -0.547", "W -2.518 -0.390 -0.776", "O -2.390 0.913 0.377", "O -2.392 0.352 -2.492", "O -1.172 -1.647 -0.467", "W 0.600 -1.766 0.298", "O 1.338 -2.921 -0.741", "O 0.191 -2.573 1.768", "O 2.458 -1.190 1.225", "O 1.610 2.486 -0.787", "P 1.165 1.543 0.401", "O 2.285 1.434 1.373", "O -0.140 2.150 1.021", "O 0.793 0.165 -0.214", "H -2.954 0.046 -3.227", "H 2.699 -1.678 2.031", "H 0.913 2.735 -1.421", "H 2.559 -0.205 1.412", "H -1.003 1.704 0.766"], "saddle 2": ["O -2.602 3.008 -1.286", "W -1.862 1.474 -1.549", "O -2.851 0.261 -0.778", "O -1.794 1.076 -3.380", "O -0.170 1.493 -0.778", "W 1.393 0.729 0.035", "O 2.717 -0.509 1.235", "O 1.762 1.968 1.184", "O 2.525 0.895 -1.246", "O -0.401 -0.104 1.997", "P -0.455 -1.347 1.176", "O -1.856 -1.766 0.621", "O -0.069 -2.683 1.919", "O 0.527 -1.117 -0.024", "H -1.840 1.772 -4.060", "H 2.985 -1.370 0.866", "H 3.516 -0.076 1.584", "H -2.300 -1.051 0.079", "H 0.775 -2.650 2.405"], "intermediate 2": ["O 2.264 -0.998 -3.039", "W 0.778 -0.188 -2.717", "O 1.146 1.461 -2.278", "O -0.302 -0.153 -4.250", "O -0.070 -1.024 -1.292", "W -0.493 -1.361 0.553", "O -0.886 -1.262 2.696", "O 0.562 -2.691 0.879", "O -2.072 -2.038 0.374", "O 1.021 0.150 1.151", "P 0.100 1.374 1.076", "O 0.590 2.475 0.092", "O 0.038 2.213 2.401", "O -1.238 0.725 0.701", "H -0.185 -0.794 -4.974", "H -1.633 -0.710 2.990", "H -0.134 -1.061 3.282", "H 0.809 2.144 -0.831", "H -0.296 1.738 3.184"], "saddle 3": ["O 0.077 0.702 -4.119", "W 0.352 0.429 -2.282", "O 1.424 -0.940 -2.079", "O 1.117 1.921 -1.489", "O -1.095 0.053 -1.421", "W -0.447 -1.468 1.188", "O 0.607 -2.380 -0.022", "O -0.398 -2.428 2.587", "O -2.169 -1.788 0.533", "O 1.105 -0.146 1.361", "P 0.287 1.121 1.818", "O 0.440 2.339 0.991", "O 0.638 1.494 3.308", "O -1.103 0.376 1.773", "H 0.876 2.162 -0.534", "H -2.461 -1.281 -0.251", "H 0.981 -1.924 -0.840", "H -0.783 0.982 -4.481", "H 0.553 0.774 3.960"], "the products' complex": ["O -1.726 1.222 -1.023", "W -0.640 2.330 -0.229", "O -1.371 3.891 -0.182", "O -0.381 1.766 1.516", "O 0.972 2.375 -1.233", "W 1.972 -1.123 -0.367", "O 3.110 -2.387 -0.655", "O 2.526 -0.197 0.974", "O 1.940 -0.038 -1.879", "O -2.154 -1.253 -0.144", "P -1.059 -1.669 0.894", "O 0.260 -1.879 0.057", "O -1.496 -3.087 1.400", "O -0.869 -0.750 2.041", "H -0.535 0.797 1.769", "H 1.656 0.910 -1.748", "H -2.032 -0.339 -0.534", "H 1.467 3.202 -1.377", "H -1.639 -3.771 0.720"], "saddle 4": ["O 0.520 0.658 2.986", "W 0.042 1.564 1.586", "O -1.768 1.293 1.297", "O 0.470 3.384 1.736", "O 0.893 0.869 0.233", "W 1.277 -1.938 -0.005", "O 1.467 -3.633 -0.232", "O 2.696 -1.225 -0.676", "O 1.235 -1.788 1.858", "O -0.230 0.671 -2.255", "P -1.203 -0.457 -1.746", "O -0.309 -1.517 -1.016", "O -2.335 0.004 -0.909", "O -1.753 -1.126 -3.053", "H 0.642 3.813 2.594", "H 1.187 -0.930 2.345", "H 0.327 1.029 -1.522", "H -1.091 -1.483 -3.673", "H -2.067 0.816 0.453"]}, "notes_on_the_results": {"doubts": ["The highest point of the climb is the products' complex, and no saddle, so the barrier is only a rough one."]}, "run_times": ["search by a learned potential (OrbMol-v2) plus a model of solvation, 5 runs (11 to 19 atoms): 97 to 1,348 s each on 16 vCPUs (AMD EPYC).", "convergence of saddles, with the descents to their ends, by B3LYP-D4 in C-PCM water, in PySCF, 11 runs (19 atoms): 235 to 1,789 s each on 8 vCPUs (AMD EPYC, Intel Xeon).", "relaxation of the lowest candidates by B3LYP-D4 in C-PCM water, in PySCF, 8 runs (11 to 19 atoms): 328 to 942 s each on 8 vCPUs (AMD EPYC, Intel Xeon).", "vibrations by B3LYP-D4 in C-PCM water, in PySCF, 12 runs (11 to 19 atoms): 156 to 1,413 s each on 16 vCPUs (AMD EPYC, Intel Xeon).", "def2-TZVPD single points in PySCF, in four functionals in SMD water, and in ωB97M-V also in C-PCM and a vacuum, 15 runs (19 atoms): 581 to 945 s each on 8 vCPUs (AMD EPYC, Intel Xeon).", "search by a learned potential (OrbMol-v2) plus a model of solvation, 2 runs (7 to 8 atoms): 144 to 161 s each on 4 vCPUs (AMD EPYC).", "relaxation of the lowest candidates by B3LYP-D4 in C-PCM water, in PySCF, 2 runs (7 to 8 atoms): 66 to 78 s each on 4 vCPUs (AMD EPYC).", "vibrations by B3LYP-D4 in C-PCM water, in PySCF, 2 runs (7 to 8 atoms): 67 to 79 s each on 4 vCPUs (AMD EPYC).", "def2-TZVPD single points in PySCF, in four functionals in SMD water, and in ωB97M-V also in C-PCM and a vacuum, 4 runs (7 to 12 atoms): 119 to 511 s each on 4 vCPUs (AMD EPYC)."]}